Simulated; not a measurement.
{"formula": "In3Ga4Sn4", "space_group": "Amm2", "property": "plasma frequency and Fermi velocity", "method": {"name": "r²SCAN", "program": "The DFT code and BoltzTraP2 26.3.1", "known_error": "In our tests on 28 metals, its plasma frequencies missed the measured ones by 13% in the median and were mostly too high, most of all in the magnets Fe and FeSn, at 1.7 and 2.6 times the measured."}, "notes": ["BoltzTraP2 interpolated the bands from 6688 irreducible k-points. The sums over the Fermi surface are at 300 K, without spin–orbit coupling. The plasma frequency is Drude's, unscreened. All electrons are taken to have one mean free path λ, which isn't calculated. Correlations that make electrons heavier are left out.", "The remaining notes are on the crystal's structure and ground state.", "r²SCAN puts grey tin, the reference for Sn, about 0.1 eV per atom too far below white tin, the metal (against the real difference in Mehl et al., arXiv:2010.07168). So a metal's formation energy can be about 0.1 eV too high for each Sn atom, as our fit to measured intermetallics also finds, with a wide scatter. That changes its energy above the hull only where elemental Sn is a competing phase."], "structure": {"cell": {"a": 8.294, "b": 5.074, "c": 12.591}, "sites": [["In", "2a", 0, 0, 0], ["In", "4c", 0.3024, 0, 0.1521], ["Ga", "2a", 0, 0, 0.6824], ["Ga", "2b", 0.5, 0, 0.6313], ["Ga", "4c", 0.2135, 0, 0.5179], ["Sn", "2a", 0, 0, 0.3203], ["Sn", "2b", 0.5, 0, 0.3859], ["Sn", "4c", 0.2845, 0, 0.8282]], "relaxed_in": "r²SCAN", "starting_structure": "a calculated one from the Alexandria database"}, "values": {"plasma_frequency_eV": 6.41, "rms_fermi_velocity_1e5_m_per_s": 9.6, "resistivity_times_mean_free_path_1e-16_ohm_m2": 12.4, "lowest_plasma_frequency_eV": 5.55, "highest_plasma_frequency_eV": 6.92, "resistivity_times_mean_free_path_along_best_axis_1e-16_ohm_m2": 11.1, "resistivity_times_mean_free_path_along_worst_axis_1e-16_ohm_m2": 15.7}, "ground_state": {"method": "r²SCAN", "program": "dft", "energy_above_hull_meV_per_atom": 144, "magnetic_order": "none"}, "notes_on_the_results": {"notes": ["The plasma frequency is 6.92 eV along a, 6.69 along b and 5.55 along c, with a root mean square of 6.41. On their own k-mesh, these sums have 0.41 states per eV and atom at the Fermi level.", "The resistivity times λ is 11.1 × 10⁻¹⁶ Ω m² along a, 11.4 along b and 15.7 along c, with a harmonic mean of 12.4."]}, "run_times": {"this_property": ["r²SCAN single point with band energies, 15 runs (11 atoms, 192 k-points): from 17 s (bands at 345 k-points) to 2.3 min (bands at 1,672 k-points) on 16 vCPUs, summing to 14 min.", "BoltzTraP2, band interpolation and Boltzmann transport, 5 runs (11 atoms): from 9 s (7 bands, 60 irreducible k-points) to 43 s (8 bands, 2,450 irreducible k-points) on 4 vCPUs (Intel Xeon), summing to 98 s.", "BoltzTraP2, band interpolation and Boltzmann transport (11 atoms, 8 bands, 6,688 irreducible k-points): 2.4 min on 32 vCPUs (AMD EPYC).", "Together these used 5.3 vCPU-hours."]}}